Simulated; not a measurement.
{"formula": "Mg5Ga", "space_group": "P-6m2", "property": "orbital make-up of the electronic states", "method": {"name": "r²SCAN, with Löwdin's projections of the states", "program": "our DFT code", "known_error": "In our tests on 61 crystals, our DFT code and VASP agreed within 0.05 eV on a centre and 1 point on a share nine times in ten, but another choice of orbitals often changes a share by 10 to 60% of itself, and typically moves a centre by 0.1 eV, or by 0.3 for an early metal's d and 0.7 for a metal's p."}, "notes": ["Our DFT code projects the states on free atoms' orbitals, made orthogonal by Löwdin's method, and our own script averages over energy, so counts and shares are approximate.", "A shell's centre is the mean energy of the middle 80% of its filled states, over all its element's atoms, and its marks are the means around their 10% and 90% points. Its count includes its share of the bonds, so a formally empty shell has one too.", "Energies are from the Fermi level, and states are counted down to −17 eV. A shell may have gaps between its marks, so its centre is a mean and needn't be a level. Weight in a distant band can pull a mark far out, and the centre too.", "Densities of states are of both spins, and are converged to about 5%, except beside narrow peaks and in dips. Those at the Fermi level are averaged over about 0.1 eV, so beside a steep edge they take in its tail."], "caution": "Some of these results are doubtful; see the notes after them.", "structure": {"cell": {"a": 3.187, "c": 14.663}, "sites": [["Mg", "1a", 0, 0, 0], ["Mg", "2g", 0, 0, 0.3496], ["Mg", "2h", "1/3", "2/3", 0.1749], ["Ga", "1d", "1/3", "2/3", 0.5]], "relaxed_in": "r²SCAN", "starting_structure": "a calculated one from the Alexandria database"}, "values": {"filled_shells": {"Ga 4s": {"electrons_per_atom": 1.6, "centre_eV": -5.74, "lower_mark_eV": -9.0, "upper_mark_eV": -1.5}, "Ga 4p": {"electrons_per_atom": 2.7, "centre_eV": -3.03, "lower_mark_eV": -7.1, "upper_mark_eV": -0.7}}, "states_at_the_fermi_level_per_eV_per_atom": 0.37, "mean_states_per_eV_per_atom_in_ranges_from_the_fermi_level": {"−1.5 to 0 eV": 0.35, "−0.3 to 0 eV": 0.33, "0 to 0.3 eV": 0.39, "0 to 1.5 eV": 0.43}, "shares_at_the_fermi_level_percent": {"Ga 4p": 15, "Ga 4s": 5, "the rest": 80}, "states_at_the_fermi_level_per_eV_per_atom_of_its_element": {"Ga 4s": 0.1, "Ga 4p": 0.33}}, "ground_state": {"method": "r²SCAN", "program": "our DFT code", "energy_above_hull_meV_per_atom": 64, "magnetic_order": "none"}, "notes_on_the_results": {"notes": ["Within 1.5 eV of the Fermi level the density of states, per eV and atom and averaged over about 0.1 eV, is highest (0.48) at +1.35 eV. Within 1.5 eV of the Fermi level it is lowest (0.30) at −0.80 eV.", "The rest of the states lies in shells that aren't named, such as most elements' outer s, or in no orbital, as between the atoms. At the Fermi level it is so large that the named shells are a poor description. Most metals' empty p shells aren't projected on, so their neighbours' counts and shares take in part of that weight.", "The remaining notes are on the crystal's structure and ground state.", "Another structure of this formula, one from the Materials Project in space group Cm, lies 13 meV per atom below the crystal."]}, "run_times": {"this_property": ["Our DFT code, r²SCAN single point with density of states (6 atoms, 507 k-points, 2,880-point k-mesh for the density of states): 64 s on 4 vCPUs (Intel Xeon)."]}}